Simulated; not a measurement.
{"formula": "V5WAl2", "space_group": "P-4m2", "property": "a calculation that gave no result", "of": {"calculation": "the spins' linear response", "settings": {"transition": "Néel", "functional": "r2SCAN"}}, "method": {"name": "the spins' linear response, for the crystal as relaxed in r²SCAN", "program": "dft"}, "notes": ["The remaining notes are on the crystal's structure and ground state.", "r²SCAN can give a metal moments that are too large, or that the real one lacks, and can choose the wrong order."], "structure": {"cell": {"a": 4.753, "c": 4.965}, "sites": [["V", "1a", 0, 0, 0], ["V", "4k", 0.2384, 0.5, 0.2616], ["W", "1d", 0, 0, 0.5], ["Al", "2g", 0, 0.5, 0.7599]], "relaxed_in": "r²SCAN", "starting_structure": "a calculated one from the Open Quantum Materials Database"}, "ground_state": {"method": "r²SCAN", "program": "dft", "energy_above_hull_meV_per_atom": 84, "magnetic_order": "antiferromagnetic"}, "notes_on_the_results": {"notes": ["The calculation in r²SCAN gave no ordering temperature. The response couldn't be completed, as happens where a moment dies on the finer mesh or the state is unstable, so there are no values."]}, "run_times": {"this_calculation": ["r²SCAN single point (16 atoms, 72 k-points, spin-polarised, light settings): 18 s on 4 vCPUs (AMD EPYC).", "r²SCAN single point with exchange couplings, stopped by an error (16 atoms, 432 k-points, spin-polarised): 19 min on 16 vCPUs (AMD EPYC).", "Together these used 5.2 vCPU-hours."]}}